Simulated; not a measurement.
{"formula": "Zn2V3O8", "space_group": "R-3m", "property": "electronic permittivity and Born charges", "method": {"name": "HSE06 perturbation theory, with the ions held, on the structure from r²SCAN+U (U = 1 eV on V), in its magnetic order", "program": "dft", "known_error": "In our tests of HSE06 on 15 magnetic insulators, beside four in which it gave no value or didn't finish, the electronic permittivity was typically 6% from the measured one, and no crystal's mean error was much over 10%, except in two compounds of Eu, whose values were 20 and 51% too high."}, "notes": ["The indices and the reflectance, at normal incidence, hold well below the gap and above the vibrations, and the polarisability is by Clausius and Mossotti's relation. A single permittivity is a mean over directions, and the single index and the reflectance follow from the mean electronic permittivity. The principal indices are listed lowest first, and the birefringence is their spread.", "Tensors have x along a and y in the plane of a and b, and a Born tensor is that of the atom at its site's listed position, with a row for each direction of the field. An element's sites are numbered in the structure's order.", "The remaining notes are on the crystal's structure and ground state.", "r²SCAN+U can choose the wrong magnetic order, or give one to a crystal that really has none.", "A U can give moments to a compound with one d electron that really has none, as it does the metal SrVO₃, and VO₂, whose ions really pair."], "caution": "Some of these results are doubtful; see the notes after them.", "structure": {"cell": {"a": 5.85, "c": 14.28}, "sites": [["Zn", "6c", 0, 0, 0.3809], ["V", "9d", 0.5, 0, 0.5], ["O", "6c", 0, 0, 0.2434], ["O", "18h", 0.1561, 0.8439, 0.0989]], "relaxed_in": "r²SCAN+U (U = 1 eV on V)", "starting_structure": "a calculated one from the Alexandria database"}, "values": {"electronic_permittivity": 5.31, "refractive_index": 2.31, "principal_refractive_indices": [1.943, 2.466, 2.466], "birefringence": 0.523, "reflectance_below_the_gap": 0.156, "electronic_polarisability_Å3_per_formula_unit": 19.9, "electronic_permittivity_tensor": [[6.08, 0, 0], [0, 6.08, 0], [0, 0, 3.78]], "born_charges_e": [{"site": "Zn", "mean": 2.42, "tensor": [[2.24, 0, 0], [0, 2.24, 0], [0, 0, 2.76]]}, {"site": "V", "mean": 5.25, "tensor": [[6.24, 0, 0], [0, 6.97, -2.27], [0, -0.28, 2.53]]}, {"site": "O1", "mean": -2.35, "tensor": [[-2.52, 0, 0], [0, -2.52, 0], [0, 0, -2.02]]}, {"site": "O2", "mean": -2.65, "tensor": [[-2.71, -0.87, 0.55], [-0.87, -3.71, -0.32], [0.52, -0.3, -1.51]]}]}, "ground_state": {"method": "r²SCAN+U", "program": "dft", "energy_above_hull_meV_per_atom": 68, "magnetic_order": "antiferromagnetic"}, "notes_on_the_results": {"notes": ["Where the gap without exact exchange is narrow or closed, as it is here, HSE06's electronic permittivity can be far off.", "The structure's stability wasn't tested in HSE06. In r²SCAN+U a vibration at Γ is imaginary, at 443i cm⁻¹.", "The remaining notes are on the crystal's structure and ground state.", "Another structure of this formula, one from the Materials Project in space group P31c, lies 40 meV per atom below the crystal."]}, "run_times": {"this_property": ["HSE06 single point (26 atoms, 32 k-points, spin-polarised): 3.0 min on 16 vCPUs (AMD EPYC).", "HSE06 DFPT permittivity and Born charges with their ground state (26 atoms, 32 k-points, further k-points of its own for the field's response, spin-polarised): 4.7 min on 32 vCPUs (AMD EPYC).", "Together these used 3.3 vCPU-hours."]}}